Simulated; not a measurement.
{"material": "P6₃mc MoN(10-10) on R-3m LiPb(10-11)", "family": "joints between two conductors", "design": {"substrate": "LiPb", "film": "MoN", "fit": 1}, "method": "One abrupt interface between two stoichiometric slabs in vacuum, at 0 K, with the film strained to the substrate. Indices are on the axes of each space group's standard setting. Each crystal was relaxed beforehand in r²SCAN+rVV10 in VASP. The learned potential PET-MAD ranked its faces and endings, and with D3 chose the arrangement, and but for magnetic metals and some other magnets set the film's thinning and inner displacements and each slab's far face, which DFT holds as they are. r²SCAN+rVV10 in our DFT code (PAW, 480 eV, dipole correction) relaxed up to 6 Å on each side of the interface, and the same atoms of each slab alone, for up to three pairs of endings. The values are those of the pair with the highest work of separation less the cost of its two cuts, which is the potential's less what the bare slabs gain in DFT. That pair's bare film is then compared, by its shape, with a table, made once beforehand, of the substrates that this library's calculations relaxed for the same cut of its face. Here the most like of them lies clearly above the lowest in a cell that tiles this one, of those with no more paired anions. So the film is also started from that lowest slab, strained to fit, and relaxed and run in the same way as the search's. It ends 0.27 J/m² lower, so the work of separation, the film's bare levels and the contact potential are that film's.", "check_against_measurements": {"summary": "The works were compared with published values for 30 pairs. The 6 pairs of solid elements, whose values rest on estimated surface energies, were 0.27 J/m² off (root mean square), but the 24 of a metal on a carbide, nitride or boride, mostly measured as liquid drops and then raised by 28% (the median by which the solid metals' calculated surface energies exceed their liquids' measured surface tensions), were 1.3 J/m² too high on average, and their differences hardly beat predicting none (1.15 against 1.26 J/m²). The work functions of 41 faces, nearly all of elements, were 0.31 eV off, and 0.11 eV too low on average. Works between other compounds, and the distance, are unchecked. About a fifth of the library was added after this comparison: most of its magnets, ordered alloys and semimetals, every crystal of over 24 atoms, and those with Pr, Nd or a noble gas.", "properties": {"work of separation": {"bar": "missed, with an error in a change of 1.18 J/m², against a bar of 0.45 and 1.44 for predicting no change", "least_change_taken_as_resolved": "1.45 J/m²"}, "contact potential": {"bar": "missed, with an error in a change of 0.41 eV, against a bar of 0.30 and 0.82 for predicting no change", "least_change_taken_as_resolved": "0.45 eV"}}}, "warnings": ["Nothing tests how far the two crystals would react in time, or whether this interface could be grown. Other faces, endings or oxygen contents can give very different values."], "caution": "Some of these results are doubtful; see the notes after them.", "substrate": {"formula": "LiPb", "space_group": "R-3m", "lattice_lengths_A": [4.973, 4.973, 6.115], "face": "(10-11)", "cells_in_the_ending": 1, "outer_planes_before_relaxing": "Li, Pb at 1.8 Å", "on_the_relaxed_bare_face": "each element's outermost atom lies at a depth of 0.0 Å for Li and 1.5 Å for Pb", "bare_work_function_eV": 2.83}, "film": {"formula": "MoN", "space_group": "P6_3mc", "lattice_lengths_A": [5.733, 5.733, 5.637], "face": "(10-10)", "cells_in_the_ending": 1, "outer_planes_before_relaxing": "N₂, Mo₄ at 0.8 Å, N₂ at 1.7 Å, N₂ at 2.5 Å", "on_the_relaxed_bare_face": "each element's outermost atom lies at a depth of 0.0 Å for N and 0.8 Å for Mo", "note": "The lattice lengths are the unstrained crystal's, and the bare levels the strained film's.", "bare_work_function_eV": 4.92}, "fit": "2 cells of MoN(10-10) on 5 of LiPb(10-11), with [1-21-3] along [2-31-1], in 62.0 Å² and 136 atoms; the film is strained by −1.3% and −2.8% in the plane and +2.7% along its normal", "values": {"work_of_separation_J_per_m2": 1.49, "shortest_distance_across_A": 1.97, "contact_potential_eV": 2.09}, "standard_errors": {"contact_potential_eV": 0.01}, "definitions": {"work_of_separation_J_per_m2": "The energy to part the interface into two relaxed slabs, with the film still strained.", "shortest_distance_across_A": "The shortest distance between an atom of the substrate and one of the film.", "contact_potential_eV": "The film's work function less the substrate's, on the bare faces that join.", "standard_errors": "Rough allowances for tied endings or joined cells, a field in a slab, charge in r²SCAN's bands or a semimetal's gap on the k-mesh. They aren't statistical, and leave out the method's own error."}, "search": ["the learned potential PET-MAD, with D3's dispersion, relaxed 32 placings of 4 pairs of endings, and has a work of separation of 1.93 J/m² for this one, against its own bare slabs", "LiPb ends, before relaxing and in one cell of its face, in Li, Pb at 1.8 Å", "MoN ends, before relaxing and in one cell of its face, in N₂, Mo₄ at 0.8 Å, N₂ at 1.7 Å, N₂ at 2.5 Å"], "other_endings": ["with MoN ending in another arrangement of the same planes, the search's own cells rank 0.03 J/m² behind in the same DFT, and that pair was taken no further", "with LiPb ending in Pb, Li at 1.8 Å, the search's own cells rank 0.29 J/m² behind in the same DFT, and that pair was taken no further", "another pair of endings ties with the first, in this ranking or in the potential's alone, so its values could have come first"], "bonding": "shortest distance across 1.97 Å (N–Li, the film's atom first); contacts within 1.17 times their covalent radii and 0.7 Å of both atoms' shortest: N–Li 11.3 per nm² at 1.97–2.27 Å, Mo–Li 11.3 per nm² at 2.56–2.87 Å, Mo–Pb 6.5 per nm² at 3.09–3.40 Å", "structure": {"cell_A": [[-7.033, 3.521, 0.0], [-3.54, -7.042, 0.0], [0.0, 0.0, 40.96]], "symbols": "Pb Li Pb Li Pb Li Pb Li Pb Li Pb Li Pb Li Pb Li Pb Li Pb Li Pb Li Pb Li Pb Li Pb Li Pb Li Pb Li Pb Li Pb Li Pb Li Pb Li N N Mo Mo Mo Mo N N N N Mo Mo Mo Mo N N N N Mo Mo Mo Mo N N N N Mo Mo Mo Mo N N N N Mo Mo Mo Mo N N N N Mo Mo Mo Mo N N N N Mo Mo Mo Mo N N N N Mo Mo Mo Mo N N N N Mo Mo Mo Mo N N N N Mo Mo Mo Mo N N N N Mo Mo Mo Mo N N N N Mo Mo Mo Mo N N", "substrate_atoms": 40, "positions_from_the_learned_potential_A": [[-5.27, -1.74, 6.69], [-7.03, -3.5, 8.44], [-5.27, -1.74, 10.04], [-7.03, -3.5, 11.79], [-5.27, -1.75, 13.55], [-7.05, -3.51, 15.31], [-5.43, -1.55, 16.72], [-7.06, -3.56, 18.56], [-5.26, 1.78, 6.69], [-7.02, 0.02, 8.44], [-5.26, 1.78, 10.04], [-7.02, 0.02, 11.79], [-5.26, 1.77, 13.55], [-7.2, -0.01, 15.19], [-5.14, 1.54, 16.71], [-6.77, 0.31, 18.82], [-1.75, -1.74, 6.69], [-3.51, -3.5, 8.44], [-1.75, -1.74, 10.04], [-3.51, -3.5, 11.79], [-1.75, -1.75, 13.55], [-3.58, -3.7, 15.54], [-1.74, -1.76, 16.92], [-4.21, -2.87, 18.68], [-5.28, -5.26, 6.69], [-3.5, 0.02, 8.44], [-5.28, -5.26, 10.04], [-3.5, 0.02, 11.79], [-5.28, -5.27, 13.55], [-3.31, 0.04, 15.22], [-5.11, -5.76, 18.21], [-3.8, -0.3, 18.73], [-8.79, -1.74, 6.69], [-10.55, -3.5, 8.44], [-8.79, -1.74, 10.04], [-10.55, -3.5, 11.79], [-8.79, -1.75, 13.55], [-3.46, -6.86, 15.52], [-8.98, -1.29, 18.27], [-6.32, 2.86, 18.67], [-2.67, 0.93, 34.25], [-3.6, -5.12, 34.27], [-8.96, -2.47, 33.5], [-6.16, -1.53, 33.52], [-5.38, -4.35, 33.47], [-4.38, 1.85, 33.46], [-7.12, -3.36, 32.83], [-4.45, -2.55, 32.82], [-4.0, 0.51, 31.9], [-4.89, -5.66, 31.91], [-6.66, -4.72, 31.18], [-4.03, -3.85, 31.17], [-10.18, -3.02, 31.03], [-7.52, -2.12, 31.0], [-8.39, -3.94, 30.2], [-5.74, -3.06, 30.18], [-5.35, 0.15, 29.43], [-2.72, 1.1, 29.43], [-6.27, -1.66, 28.67], [-8.81, -2.5, 28.7], [-4.5, 1.86, 28.42], [-5.29, -4.26, 28.38], [-6.24, 2.88, 27.65], [-7.14, -3.35, 27.65], [-4.88, -5.72, 26.86], [-3.98, 0.42, 26.9], [-3.99, -3.87, 26.14], [-6.71, -4.78, 26.14], [-2.29, -0.38, 25.84], [-4.86, -1.23, 25.85], [-5.77, -3.06, 25.13], [-8.39, -3.97, 25.09], [-2.72, 1.05, 24.35], [-3.63, -5.05, 24.34], [-8.92, -2.55, 23.57], [-6.18, -1.61, 23.54], [-5.41, -4.31, 23.36], [-4.38, 1.87, 23.33], [-7.15, -3.3, 22.58], [-4.47, -2.52, 22.63], [-3.92, 0.41, 21.8], [-4.88, -5.61, 21.79], [-6.72, -4.77, 21.05], [-3.94, -3.82, 21.08], [-10.25, -3.09, 20.97], [-7.41, -2.07, 20.83], [-8.42, -3.86, 20.13], [-5.72, -3.14, 20.1], [-7.95, -0.83, 34.25], [-5.34, 0.16, 34.27], [-3.68, -0.71, 33.5], [-0.88, 0.23, 33.52], [-7.12, 0.93, 33.47], [-2.63, -3.44, 33.46], [-1.83, -1.6, 32.83], [-6.2, 2.73, 32.82], [-9.28, -1.26, 31.9], [-6.64, -0.38, 31.91], [-8.41, 0.57, 31.18], [-5.77, 1.43, 31.17], [-4.89, -1.26, 31.03], [-2.23, -0.36, 31.0], [-3.11, -2.18, 30.2], [-7.49, 2.22, 30.18], [-3.6, -5.14, 29.43], [-8.01, -0.66, 29.43], [-0.98, 0.1, 28.67], [-3.52, -0.74, 28.7], [-2.75, -3.42, 28.42], [-7.04, 1.02, 28.38], [-4.49, -2.4, 27.65], [-1.85, -1.59, 27.65], [-6.63, -0.44, 26.86], [-9.27, -1.34, 26.9], [-5.73, 1.41, 26.14], [-8.45, 0.5, 26.14], [-7.58, -2.14, 25.84], [-10.15, -2.99, 25.85], [-7.51, 2.22, 25.13], [-3.11, -2.2, 25.1], [-8.01, -0.71, 24.35], [-5.37, 0.23, 24.34], [-3.63, -0.79, 23.57], [-0.89, 0.14, 23.54], [-7.16, 0.96, 23.36], [-2.64, -3.41, 23.34], [-1.85, -1.56, 22.6], [-6.21, 2.76, 22.63], [-9.26, -1.34, 21.81], [-6.68, -0.33, 21.79], [-1.51, -3.0, 21.03], [-5.62, 1.45, 21.07], [-5.04, -1.33, 20.96], [-2.04, -0.33, 20.86], [-3.2, -1.97, 20.16], [-7.4, 2.04, 20.15]], "relaxed_positions_A": [[-5.27, -1.74, 6.69], [-7.03, -3.5, 8.44], [-5.27, -1.74, 10.04], [-7.03, -3.5, 11.79], [-5.27, -1.75, 13.55], [-7.04, -3.51, 15.28], [-5.42, -1.59, 16.67], [-7.06, -3.56, 18.59], [-5.26, 1.78, 6.69], [-7.02, 0.02, 8.44], [-5.26, 1.78, 10.04], [-7.02, 0.02, 11.79], [-5.26, 1.77, 13.55], [-7.24, -0.04, 15.2], [-5.18, 1.59, 16.61], [-6.79, 0.31, 18.78], [-1.75, -1.74, 6.69], [-3.51, -3.5, 8.44], [-1.75, -1.74, 10.04], [-3.51, -3.5, 11.79], [-1.75, -1.75, 13.55], [-3.55, -3.7, 15.5], [-1.73, -1.75, 16.92], [-4.2, -2.86, 18.71], [-5.28, -5.26, 6.69], [-3.5, 0.02, 8.44], [-5.28, -5.26, 10.04], [-3.5, 0.02, 11.79], [-5.28, -5.27, 13.55], [-3.3, 0.04, 15.21], [-5.07, -5.74, 18.29], [-3.83, -0.25, 18.72], [-8.79, -1.74, 6.69], [-10.55, -3.5, 8.44], [-8.79, -1.74, 10.04], [-10.55, -3.5, 11.79], [-8.79, -1.75, 13.55], [-3.48, -6.81, 15.48], [-9.02, -1.34, 18.38], [-6.28, 2.83, 18.69], [-2.65, 0.93, 34.27], [-3.58, -5.11, 34.29], [-8.95, -2.46, 33.53], [-6.15, -1.52, 33.54], [-5.36, -4.34, 33.5], [-4.36, 1.85, 33.49], [-7.1, -3.35, 32.85], [-4.43, -2.54, 32.85], [-3.98, 0.51, 31.93], [-4.88, -5.65, 31.94], [-6.65, -4.71, 31.21], [-4.01, -3.85, 31.19], [-10.16, -3.01, 31.06], [-7.5, -2.11, 31.03], [-8.38, -3.94, 30.23], [-5.73, -3.05, 30.21], [-5.33, 0.15, 29.46], [-2.7, 1.11, 29.46], [-6.25, -1.65, 28.69], [-8.79, -2.49, 28.73], [-4.48, 1.87, 28.44], [-5.28, -4.25, 28.41], [-6.22, 2.89, 27.68], [-7.12, -3.34, 27.67], [-4.87, -5.71, 26.89], [-3.96, 0.43, 26.93], [-3.97, -3.86, 26.16], [-6.69, -4.77, 26.17], [-2.28, -0.37, 25.87], [-4.85, -1.23, 25.87], [-5.75, -3.06, 25.18], [-8.38, -3.96, 25.12], [-2.72, 1.07, 24.37], [-3.61, -5.09, 24.37], [-8.84, -2.52, 23.59], [-6.21, -1.66, 23.6], [-5.33, -4.31, 23.38], [-4.44, 1.85, 23.34], [-7.12, -3.36, 22.65], [-4.47, -2.49, 22.69], [-3.93, 0.42, 21.79], [-4.87, -5.65, 21.81], [-6.68, -4.77, 21.12], [-3.97, -3.85, 21.13], [-10.25, -3.09, 20.94], [-7.43, -2.12, 20.9], [-8.39, -3.96, 20.18], [-5.72, -3.11, 20.11], [-7.94, -0.83, 34.27], [-5.33, 0.17, 34.29], [-3.66, -0.7, 33.53], [-0.86, 0.24, 33.54], [-7.11, 0.94, 33.5], [-2.61, -3.43, 33.49], [-1.81, -1.59, 32.85], [-6.18, 2.74, 32.85], [-9.27, -1.25, 31.93], [-6.62, -0.37, 31.94], [-8.39, 0.57, 31.21], [-5.76, 1.44, 31.19], [-4.87, -1.25, 31.06], [-2.22, -0.35, 31.03], [-3.09, -2.18, 30.23], [-7.48, 2.23, 30.21], [-3.59, -5.13, 29.46], [-7.99, -0.65, 29.46], [-0.96, 0.11, 28.69], [-3.51, -0.73, 28.73], [-2.74, -3.42, 28.44], [-7.02, 1.03, 28.41], [-4.47, -2.39, 27.68], [-1.84, -1.58, 27.67], [-6.61, -0.43, 26.89], [-9.25, -1.33, 26.93], [-5.72, 1.42, 26.16], [-8.44, 0.51, 26.17], [-7.56, -2.13, 25.87], [-10.13, -2.99, 25.87], [-7.49, 2.22, 25.18], [-3.09, -2.2, 25.13], [-8.0, -0.7, 24.38], [-5.35, 0.19, 24.36], [-3.55, -0.76, 23.58], [-0.94, 0.09, 23.6], [-7.09, 0.97, 23.38], [-2.69, -3.43, 23.35], [-1.83, -1.61, 22.66], [-6.22, 2.8, 22.68], [-9.27, -1.33, 21.8], [-6.68, -0.37, 21.83], [-1.46, -3.01, 21.09], [-5.68, 1.41, 21.11], [-5.05, -1.33, 20.95], [-2.04, -0.36, 20.9], [-3.2, -2.0, 20.21], [-7.41, 2.05, 20.1]], "largest_force_eV_per_A": 0.079}, "notes_on_the_results": {"warnings": ["The joined cell has rearranged, moving an atom of Pb in LiPb by 1.4 Å, and another search could end elsewhere.", "Alone, the slab of MoN has rearranged, moving an atom of N by 1.4 Å. Its bare levels are that slab's, and the work is measured against it.", "The joined cell is the search's own, and wasn't started again from the lower bare film, so it may not be the lowest. A lower one would have a higher work, and could have another line-up and dipole.", "The comparison with measurements had each search's own bare slabs and joined cell, so it doesn't test a work that is found this way."]}, "run_times": ["structure search with the learned potential PET-MAD and D3 (136 atoms): 250 s on 16 vCPUs (Intel Xeon).", "r²SCAN+rVV10 relaxation of a slab in our DFT code, 7 runs (40 to 136 atoms): 25 to 801 s each on 16 vCPUs (AMD EPYC, Intel Xeon).", "r²SCAN+rVV10 single point of a slab in our DFT code, 7 runs (40 to 136 atoms): 13 to 274 s each on 16 vCPUs (AMD EPYC, Intel Xeon).", "r²SCAN+rVV10 relaxation of the film that starts from the table's slab in our DFT code (96 atoms): 171 s on 16 vCPUs (Intel Xeon).", "r²SCAN+rVV10 single point of the film that starts from the table's slab in our DFT code (96 atoms): 113 s on 16 vCPUs (Intel Xeon)."]}